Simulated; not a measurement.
{"formula": "WMnCo2", "space_group": "Fm-3m", "property": "magnetocrystalline anisotropy and orbital moments", "method": {"name": "r²SCAN with spin–orbit coupling, by second variation with a local stand-in for r²SCAN's exchange–correlation kernel in the spins' response", "program": "dft", "known_error": "We haven't tested its orbital moments against measurements."}, "notes": ["These values belong to the calculated collinear order, which may well not be the real one, and another order would have others.", "Orbital moments are means over a site's atoms, within atomic spheres, in second variation, and positive where parallel to the atom's spin.", "The finest k-mesh has 729 points, with 41 empty bands and a smearing of 0.1 eV.", "The remaining notes are on the crystal's structure and ground state.", "r²SCAN puts the magnetic metals Cr, Fe and Co too low in energy beside many of their compounds, so one that has been made can seem unstable, most of all where that element is among its competing phases.", "r²SCAN can give a metal moments that are too large, or that the real one lacks, and can choose the wrong order."], "caution": "The crystal's structure or ground state is in some doubt; see the notes after the results.", "values": {"anisotropy_constant_MJ_per_m3": null, "spin_magnetisation_T": 1.54, "orbital_moments_μB": {"spins along a": {"W": -0.053, "Mn": 0.017, "Co": 0.079}}}, "structure": {"cell": {"a": 5.874}, "sites": [["W", "4a", 0, 0, 0], ["Mn", "4b", 0.5, 0.5, 0.5], ["Co", "8c", 0.25, 0.25, 0.25]], "relaxed_in": "r²SCAN", "starting_structure": "a calculated one from the Alexandria database"}, "ground_state": {"method": "r²SCAN", "program": "dft", "energy_above_hull_meV_per_atom": 42, "magnetic_order": "ferromagnetic"}, "notes_on_the_results": {"notes": ["Spin–orbit coupling is added to the collinear state by second variation. In r²SCAN the spin moments within atomic spheres are W 0.04, Mn 3.52, Co 1.60 μB.", "The crystal and its order are cubic, so to second order in the coupling no direction is favoured. The fourth-order constant that is left isn't calculated. In a metal it is usually some hundredths of a MJ/m³, but can be much more where an atom has a large orbital moment.", "The remaining notes are on the crystal's structure and ground state.", "The crystal's relaxation moved far from the starting structure.", "The crystal's relaxation began in space group I4/mmm with 4 atoms in the primitive cell, and ended within 0.03 Å of the higher symmetry of space group Fm-3m."]}, "run_times": {"this_property": ["r²SCAN single point with force-theorem magnetic anisotropy (4 atoms, 9×9×9 k-mesh, spin-polarised): 8 s on 4 vCPUs (AMD EPYC)."]}}